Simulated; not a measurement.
{"formula": "Am2PN4", "space_group": "Pnma", "property": "electric field gradients and quadrupole couplings", "method": {"name": "r²SCAN", "program": "dft", "known_error": "In our tests on 74 crystals, none a known magnet or with a U, 83 quadrupole couplings lay typically 10% from the measured ones, but small ones can be far off, and in four salts with nearly degenerate d orbitals Fe's Mössbauer splittings were mostly 1.6 to 3 times too large."}, "notes": ["The gradients are for atoms at rest. Vzz is the tensor's principal value of largest size. A coupling is the size of eQVzz/h, for the isotope's tabulated quadrupole moment Q (Stone, IAEA, INDC(NDS)-0833, 2021). A site's number counts its element's sites in the structure's order.", "Spin–orbit coupling is left out, which can move the gradients at and beside Am. In our tests it moved some heavy elements' by next to nothing, and Bi's in Bi₂Se₃ by over half.", "The gradients are those of the magnetic state, whose order, uneven filling of the orbitals or slight distortion can give a site a gradient or an asymmetry that the structure's symmetry forbids. Where it makes a site's atoms differ, the largest is given. An NQR line leaves out the hyperfine field of that order, which would split it.", "The remaining notes are on the crystal's structure and ground state.", "Nearly all the compounds of Am from which the hull is built are copies of like elements' compounds, so a missing competing phase is likelier than usual.", "A partly filled 5f shell has several states in r²SCAN, and a calculation can end in one that is up to 0.1 eV per atom above the lowest, with another gap and another ranking of the magnetic orders. In our tests, r²SCAN's volumes for metals with moments on americium ran from 4 to 15% too large. In our tests against measurement, r²SCAN bound trivalent americium too weakly, by about 0.8 eV for each Am atom, and tetravalent by 0.4. So it can make americium divalent where it really isn't.", "The ground state's moments on americium are the spins alone, without the orbital moments that spin–orbit coupling brings. In trivalent americium, the usual kind, the orbital moment cancels the spin, so americium may really have no moment.", "DFT can miss strong correlation in the 5f bands of americium, so the real states at the Fermi level may be quite different.", "r²SCAN can give a metal moments that are too large, or that the real one lacks, and can choose the wrong order."], "caution": "Some of these results are doubtful; see the notes after them.", "structure": {"cell": {"a": 6.85, "b": 5.422, "c": 9.503}, "sites": [["Am", "4c", -0.0002, 0.25, 0.2004], ["Am", "4c", 0.1557, 0.25, 0.5695], ["P", "4c", 0.2155, 0.25, 0.9165], ["N", "4c", 0.3215, 0.25, 0.0723], ["N", "4c", 0.4801, 0.25, 0.5722], ["N", "8d", 0.2067, 0.5027, 0.3385]], "relaxed_in": "r²SCAN", "starting_structure": "a guess, made by putting other elements into another crystal's structure, with its cell estimated from like compounds, by learned potentials and a fit to DFT's volumes"}, "values": {"sites": {"Am1": {"Vzz_1e21_V_per_m2": null}, "Am2": {"Vzz_1e21_V_per_m2": null}, "P": {"Vzz_1e21_V_per_m2": 1.34, "asymmetry": 0.98}, "N1": {"Vzz_1e21_V_per_m2": -0.76, "asymmetry": 0.97, "isotope": "14N", "quadrupole_coupling_size_MHz": 0.375, "highest_NQR_line_MHz": 0.372}, "N2": {"Vzz_1e21_V_per_m2": 0.48, "asymmetry": 0.44, "Vzz_axis": "at 14° to its shortest bond (to P)", "isotope": "14N", "quadrupole_coupling_size_MHz": 0.238, "highest_NQR_line_MHz": 0.205}, "N3": {"Vzz_1e21_V_per_m2": 0.52, "asymmetry": 0.87, "Vzz_axis": "at 59° to its shortest bond (to P)", "isotope": "14N", "quadrupole_coupling_size_MHz": 0.258, "highest_NQR_line_MHz": 0.25}}}, "ground_state": {"method": "r²SCAN", "program": "dft", "energy_above_hull_meV_per_atom": 0, "magnetic_order": "ferromagnetic"}, "notes_on_the_results": {"notes": ["In 10²¹ V/m², Vzz comes out as +38.7 (asymmetry 0.97) at Am1 and −37.9 (asymmetry 0.51) at Am2. That isn't given as a value, since the f shell may be partly filled, and this calculation can't be relied on for which of its orbitals are filled.", "By Löwdin's projections, N1's p orbital along the axis of Vzz holds 1.40 electrons, and the two across it 1.39 each on average; N2's p orbital along the axis of Vzz holds 1.36 electrons, and the two across it 1.42 each on average; N3's p orbital along the axis of Vzz holds 1.39 electrons, and the two across it 1.40 each on average. These counts move charge from anions to cations, so they compare only between sites with like neighbours, and to about 0.03 electron. In our tests an imbalance of under 0.2 electron followed the gradient poorly.", "At P, a coarser mesh of k-points may change the gradient by up to a quarter, or by 0.04 × 10²¹ V/m² where it is small.", "Where the asymmetry is near 1, Vzz's sign and axis say little."]}, "run_times": {"this_property": ["r²SCAN single point with electric field gradients, 2 runs (28 atoms, spin-polarised): 44 s (160 k-points) and 2.6 min (280 k-points) on 16 vCPUs.", "r²SCAN single point (28 atoms, 280 k-points, spin-polarised): 2.6 min on 16 vCPUs (Intel Xeon).", "Together these used 95 vCPU-minutes."]}}